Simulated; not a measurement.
{"formula": "VHBr4", "space_group": "C2/c", "property": "refractive index and optical absorption", "method": {"name": "r²SCAN+U+rVV10 by independent particles, moved to HSE06's gap, without excitons, local fields, phonons or spin–orbit coupling", "program": "dft", "known_error": "We have no test on magnets, and in our tests on 54 other crystals with direct gaps over 1.2 eV, it missed the refractive index measured below the gap by 3% on average."}, "notes": ["In a magnet one shift for all transitions is crude, and those within an ion's own shell, which colour many such crystals, are missing. Local fields would lower the index and the absorption most for light polarised perpendicular to its layers. In our tests on four layered semiconductors, that index less the one within the layers was 0.2 to 0.6 too high, so a large birefringence may be half the real one, and a small one many times too small or of the wrong sign.", "HSE06 can hold up moments and open a false gap in a compound that is really a metal, as many with one d electron or a mixed valence are.", "The onsets share the error of HSE06's gap. In our tests on 44 magnetic insulators of 3d metals, HSE06 missed the measured gap, mostly an edge of absorption, by 0.7 eV on average, and was usually too wide.", "Coordinates of k are in the reciprocal axes of the conventional cell.", "The remaining notes are on the crystal's structure and ground state.", "In our tests on five chlorides and bromides, the gap in r²SCAN with a U was up to 1.5 eV too narrow.", "r²SCAN+U+rVV10 can choose the wrong magnetic order, or give one to a crystal that really has none."], "caution": "The crystal's structure or ground state is in some doubt; see the notes after the results.", "values": {"refractive_index_at_long_wavelengths": 1.96, "electronic_permittivity": 3.82, "refractive_index_at_589_nm": 2.09, "refractive_index_at_589_nm_by_polarisation": {"at 23° from c": 2.02, "along b": 2.02, "at 21° from a": 2.23}, "birefringence_at_long_wavelengths": 0.125, "birefringence_at_589_nm": 0.212, "abbe_number": null, "onset_of_direct_absorption_at_1_per_μm_eV": 2.43, "onset_above_band_gap_eV": 0.02, "onset_of_direct_absorption_at_10_per_μm_eV": 2.51, "direct_absorption_at_589_nm_per_μm": 0, "efficiency_of_an_ideal_solar_cell_0.5_μm_thick_by_direct_absorption_percent": 13.2}, "structure": {"cell": {"a": 5.945, "b": 17.84, "c": 6.507, "beta": 92.38}, "sites": [["V", "4e", 0, 0.0499, 0.25], ["H", "4e", 0, 0.647, 0.25], ["Br", "8f", 0.238, 0.0488, 0.5889], ["Br", "8f", 0.251, 0.1528, 0.1108]], "relaxed_in": "r²SCAN+U+rVV10 (U = 1 eV on V)", "starting_structure": "a calculated one from the Alexandria database"}, "ground_state": {"method": "r²SCAN+U+rVV10", "program": "dft", "energy_above_hull_meV_per_atom": 52, "magnetic_order": "ferromagnetic", "kind_of_order_is_decided_in_this_method": false}, "notes_on_the_results": {"notes": ["Every transition is moved up by 1.18 eV, which makes the least direct gap 2.43 eV, as in HSE06. The band gap in HSE06 is 2.41 eV, and without phonons nothing is absorbed between the two.", "The transition across r²SCAN+U+rVV10's least direct gap, at a point near k = (0.28, 0.16, 0.4), is weak: its Kane energy 2|p|²/m is 0.17 eV, as a mean over polarisations. The first transition at that point whose mean Kane energy is 1 eV or more lies 2.77 eV higher. But absorption is strong just above that gap, so the transition across the least direct gap doesn't describe the edge.", "Some polarisation reaches 1 per μm at 2.43 eV, and at 2.86 eV all of them do, a spread of 0.43 eV. The first polarisation lies at 36° from a and the last at 22° from c, 73° apart.", "Up to 9 eV, the mean ε₂, smoothed by 0.1 eV, has 5 peaks, of which the lowest in energy and the most prominent are 1.0 at 2.5 eV, 2.4 at 4.6 eV, 3.2 at 6.1 eV and 3.9 at 7.9 eV.", "The mean index doesn't rise from 656 nm to 486, where it is 2.05 and 2.02, so it has no Abbe number.", "Sunlight (AM1.5G) offers 7.4 mA/cm² above the band gap of 2.41 eV, of which a film 500 nm thick on a mirror, with no reflection at its front, absorbs 6.8. With only the radiative loss of a perfect absorber with that gap, a film's efficiency would be 13.2%.", "The remaining notes are on the crystal's structure and ground state.", "The magnetic order is undecided, since the lowest states are too close to rank with confidence."]}, "run_times": {"this_property": ["HSE06 single point with band energies (12 atoms, 36 k-points, bands at 7 k-points, spin-polarised): 60 s on 16 vCPUs (Intel Xeon).", "r²SCAN+U+rVV10 single point with independent-particle optics (12 atoms, 144 k-points, 116 bands, k·p interpolation between the k-points, spin-polarised): 59 s on 16 vCPUs (Intel Xeon).", "r²SCAN+U+rVV10 single point with independent-particle optics (12 atoms, 144 k-points, 1 k-point for the optics, 30 empty bands, spin-polarised): 63 s on 16 vCPUs (Intel Xeon).", "Together these used 49 vCPU-minutes."]}}